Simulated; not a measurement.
{"formula": "SiI4", "space_group": "Pa-3", "property": "relaxed structure and ground state", "method": {"name": "vdW-DF3-opt2", "program": "VASP 6.6.1", "in_general": "The crystal is relaxed with density functional theory in VASP, a plane-wave PAW code, using vdW-DF3-opt2, a nonlocal van der Waals functional, with spin. DFT starts from a learned potential's guess (PET-MAD or PET-OMat) where that lies near the starting structure, and from the starting structure too where the guess goes far. A few collinear magnetic orders are tried wherever a moment survives, and the relaxation keeps the starting symmetry unless such an order lowers it. All this is at 0 K, for perfectly ordered crystals, without zero-point energy, spin–orbit coupling or a Hubbard U. VASP gives the energies, forces and stresses, and our own optimiser moves the atoms and the cell, with the stress corrected for the finite cutoff.", "caveats": ["Spin–orbit coupling, which is left out, may narrow this gap. In our tests on 207 iodides, pooled over methods from PBE and r²SCAN to hybrids and G₀W₀, it took 0.2 eV off the gap in the median, and up to 0.5."]}, "structure": {"cell": {"a": 11.722}, "sites": [["Si", "8c", 0.1291, 0.1291, 0.1291], ["I", "8c", 0.2501, 0.2501, 0.2501], ["I", "24d", 0.0036, 0.2511, 0.0127]], "relaxed_in": "vdW-DF3-opt2", "starting_structure": "a measured one from the Crystallography Open Database", "before_relaxation": {"space_group": "Pa-3", "cell": {"a": 11.98}, "sites": [["Si", "8c", 0.1307, 0.1307, 0.1307], ["I", "8c", 0.2471, 0.2471, 0.2471], ["I", "24d", 0.0081, 0.248, 0.02]]}}, "values": {"volume_Å3_per_atom": 40.26, "density_g_per_cm3": 4.42, "formation_energy_eV_per_atom": -0.309, "band_gap_eV": 2.47, "least_direct_gap_eV": 2.47, "magnetic_order": "none"}, "measured": ["Measured at an unlisted temperature: a = 11.980 Å (Monatshefte für Chemie 131, 813, 2000; COD 1525681). The relaxed volume is 6.3% smaller. In the measured cell, the relaxed fractional coordinates put every atom within 0.11 Å of its measured place."], "notes_on_the_results": {"notes": ["Relaxed SiI₄: space group Pa-3, 40 atoms in the primitive cell, 40.26 Å³ per atom, 4.42 g/cm³", "Neighbours: Si has 4 I at 2.46 Å [SiI₄ tetrahedron]. I1 has 1 Si at 2.46 Å. I2 has 1 Si at 2.46 Å.", "The strongest bonds, judged by their lengths, form separate SiI₄ groups, and the shortest contact between those is I–I at 4.06 Å.", "Formation energy: −0.309 eV per atom, from Si (space group Fd-3m) and solid I₂ (space group Cmce).", "Magnetism: no moments survive from a start with parallel spins.", "Band gap (vdW-DF3-opt2): 2.47 eV, direct, at Γ. Spin–orbit coupling, which is left out, may narrow this gap. In our tests on 207 iodides, pooled over methods from PBE and r²SCAN to hybrids and G₀W₀, it took 0.2 eV off the gap in the median, and up to 0.5."]}, "run_times": {"this_calculation": ["VASP, vdW-DF3-opt2 single point (40 atoms, 4 k-points, spin-polarised, light settings): 2.5 min on 32 vCPUs (AMD EPYC).", "The learned potential PET-OMat, finite-difference Hessian to precondition DFT's relaxation, 2 runs (40 atoms): 8 s each on 4 vCPUs (Intel Xeon).", "VASP, vdW-DF3-opt2 relaxation, 2 runs (40 atoms): 6.8 min (3×3×3 k-mesh, 3 steps) and 11 min (4 k-points, 6 steps) on 32 vCPUs (AMD EPYC).", "VASP, vdW-DF3-opt2 single point with band energies (40 atoms, 2×2×2 k-mesh, bands at 8 k-points): 6.2 min on 32 vCPUs (Intel Xeon).", "Together these used 14 vCPU-hours."]}}